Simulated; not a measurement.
{"formula": "CrTi2S6", "space_group": "C2/m", "property": "relaxed structure and formation energy", "method": {"name": "r²SCAN+rVV10", "program": "dft", "known_error": "On layered crystals in our tests, it missed measured formation enthalpies by 0.08 eV per atom and volumes by 1.9% on average. Its competing phases and elements may have used any of our builds. Put on one zero, their energies agreed within 0.13 meV per atom in nine of ten, but about one magnetic run in fifty ended in another state."}, "notes": ["A learned potential took the relaxation's first steps, and DFT finished it. No distortion of lower symmetry was looked for, except any that an order of spins or orbitals brings, so the crystal may be unstable against one.", "The hull is built from a list of measured and predicted phases of these elements, in the same method. Most of those were relaxed by a learned potential and then loosely by DFT, which in a few left the potential's cell as it was.", "In our tests the cohesive energies of 22 transition metals missed by 0.4 eV per atom on average, and a compound carries its elements' errors in proportion.", "The states at the Fermi level are averaged over about 0.1 eV.", "A label such as S1 counts that element's sites, in the structure's order.", "Our list of phases has no other structure of this formula, so none was compared.", "Without a U, r²SCAN+rVV10 can turn an insulating sulfide or selenide with moments into a metal, as r²SCAN did GaV₄S₈ in our tests, though most such metals had no gap in HSE06 either.", "r²SCAN+rVV10 can give a metal moments that are too large, or that the real one lacks, and can choose the wrong order."], "caution": "Some of these results are doubtful; see the notes after them.", "structure": {"cell": {"a": 15.277, "b": 3.379, "c": 7.028, "beta": 108}, "sites": [["Cr", "2a", 0, 0, 0], ["Ti", "4i", 0.338, 0, 0.6728], ["S", "4i", 0.1628, 0, 0.0844], ["S", "4i", 0.169, 0, 0.5775], ["S", "4i", 0.5, 0, 0.7615]], "relaxed_in": "r²SCAN+rVV10", "before_relaxation": {"source": "a calculated one from the Alexandria database", "space_group": "C2/m", "cell": {"a": 16.456, "b": 3.367, "c": 7.674, "beta": 114.56}, "sites": [["Cr", "2a", 0, 0, 0], ["Ti", "4i", 0.3374, 0, 0.673], ["S", "4i", 0.1568, 0, 0.0971], ["S", "4i", 0.1741, 0, 0.5642], ["S", "4i", 0.4953, 0, 0.7782]]}}, "values": {"formation_energy_eV_per_atom": -1.247, "energy_above_hull_meV_per_atom": 63, "cohesive_energy_eV_per_atom": 4.81, "band_gap_eV": 0.0, "states_at_fermi_level_per_eV_per_atom": 0.27, "unenhanced_sommerfeld_coefficient_mJ_per_K2_per_mol_of_atoms": 0.63, "density_g_per_cm3": 3.27, "volume_Å3_per_atom": 19.17, "magnetic_order": "ferromagnetic", "kind_of_order_is_decided_in_this_method": false, "net_moment_μB_per_formula_unit": 2.33, "dimensions_of_bonding": 2, "is_polar": false, "nearest_neighbours_Å": {"Ti–S": 2.36, "Cr–S": 2.37}, "neighbours": {"Cr": "6 S (2 at 2.37 and 4 at 2.38 Å) [CrS₆ octahedron]", "Ti": "6 S at 2.36 to 2.46 Å [TiS₆ octahedron]", "S1": "1 Cr at 2.37 Å and 2 Ti at 2.40 Å", "S2": "3 Ti (2 at 2.42 and 1 at 2.46 Å)", "S3": "1 Ti at 2.36 Å and 2 Cr at 2.38 Å"}, "shortest_distances_of_other_pairs_Å": {"Cr–Ti": 3.28, "Cr–Cr": 3.38, "Ti–Ti": 3.38}, "lowest_mixture_of_other_formulas": [{"formula": "TiS2", "space_group": "P-3m1", "share_of_atoms": 0.5, "formation_energy_eV_per_atom": -1.515, "structure_is_from": "the Materials Project"}, {"formula": "Cr2S3", "space_group": "R-3", "share_of_atoms": 0.278, "formation_energy_eV_per_atom": -1.059, "structure_is_from": "the Materials Project"}, {"formula": "TiS3", "space_group": "P2_1/m", "share_of_atoms": 0.222, "formation_energy_eV_per_atom": -1.161, "structure_is_from": "the Materials Project"}], "energy_above_that_mixture_meV_per_atom": 63}, "notes_on_the_results": {"notes": ["Through its 6 S, Cr shares edges with 2 Cr and 4 Ti. Through its 6 S, Ti shares edges with 2 Cr and 4 Ti.", "The strongest bonds, judged by their lengths, form layers, and the shortest contact between those is S–S at 3.59 Å.", "The formation energy is relative to antiferromagnetic bcc Cr, ω-Ti (lower in r²SCAN+rVV10 than its usual form) and orthorhombic S₈.", "The magnetic order is undecided, since the lowest states are too close to rank with confidence.", "Its electrons could fill whole bands, but these overlap the next by at least 0.93 eV."]}, "run_times": {"relaxation_and_ground_state": ["The learned potential PET-OMat, first guess at the structure, which DFT may not use (9 atoms): 8 s on 4 vCPUs (Intel Xeon).", "r²SCAN+rVV10 single point (9 atoms, 60 k-points, spin-polarised): 10 s on 4 vCPUs (AMD EPYC).", "r²SCAN+rVV10 single point, 19 runs (light settings): from 5 s (9 atoms, 225 k-points, spin-polarised) to 51 s (36 atoms, 72 k-points, spin-polarised) on 16 vCPUs (AMD EPYC), summing to 5.7 min.", "r²SCAN+rVV10 relaxation, 5 runs (spin-polarised): from 24 s (9 atoms, 240 k-points, 6 steps) to 34 s (18 atoms, 300 k-points, 3 steps) on 16 vCPUs (AMD EPYC), summing to 2.5 min.", "r²SCAN+rVV10 single point with band energies (9 atoms, 600 k-points, bands at 348 k-points, spin-polarised): 39 s on 16 vCPUs (AMD EPYC).", "Together these used 2.4 vCPU-hours."]}}